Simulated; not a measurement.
{"formula": "PtAg", "space_group": "Pmmn", "property": "relaxed structure and formation energy", "method": {"name": "r²SCAN", "program": "our DFT code", "known_error": "On alloys and other crystals with few anions or none in our tests, it missed measured formation enthalpies by 0.05 eV per atom and volumes by 1.5% on average. Its competing phases and elements may have used any of our builds. Put on one zero, their energies agreed within 0.13 meV per atom in nine of ten, but about one magnetic run in fifty ended in another state."}, "notes": ["The values with spin–orbit coupling rest on a further run, with no atom moved. All the others leave it out. In our tests on six compounds, our DFT code and VASP differed by 0.01 eV per atom on average in the coupling's effect on the formation energy.", "The hull is built from a list of measured and predicted phases of these elements, in the same method. Most of those were relaxed by a learned potential and then loosely by DFT, which in a few left the potential's cell as it was.", "In our tests the cohesive energies of 22 transition metals missed by 0.4 eV per atom on average, and a compound carries its elements' errors in proportion.", "The states at the Fermi level are averaged over about 0.1 eV.", "The formation energy is relative to fcc Pt and fcc Ag."], "values": {"formation_energy_eV_per_atom": -0.044, "energy_above_hull_meV_per_atom": 37, "cohesive_energy_eV_per_atom": 4.32, "band_gap_eV": 0.0, "states_at_fermi_level_per_eV_per_atom": 0.38, "unenhanced_sommerfeld_coefficient_mJ_per_K2_per_mol_of_atoms": 0.9, "density_g_per_cm3": 15.53, "volume_Å3_per_atom": 16.2, "magnetic_order": "none", "formation_energy_with_spin_orbit_eV_per_atom": -0.029, "band_gap_with_spin_orbit_eV": 0.0, "states_at_fermi_level_with_spin_orbit_per_eV_per_atom": 0.41, "dimensions_of_bonding": 3, "is_polar": false, "nearest_neighbours_Å": {"Ag–Ag": 2.76, "Pt–Pt": 2.76}, "neighbours": {"Pt": "6 Pt (4 at 2.76 and 2 at 2.80 Å) and 4 Ag (2 at 2.80 and 2 at 2.82 Å)", "Ag": "6 Ag (4 at 2.76 and 2 at 2.80 Å) and 4 Pt (2 at 2.80 and 2 at 2.82 Å)"}, "lowest_mixture_of_other_formulas": [{"formula": "Pt2Ag3", "space_group": "R-3m", "share_of_atoms": 0.789, "formation_energy_eV_per_atom": -0.066, "structure_is_from": "Alexandria"}, {"formula": "Pt7Ag", "space_group": "Fm-3m", "share_of_atoms": 0.21, "formation_energy_eV_per_atom": -0.015, "structure_is_by_analogy": true}], "energy_above_that_mixture_meV_per_atom": 11}, "structure": {"origin_choice": 2, "cell": {"a": 2.802, "b": 4.747, "c": 4.871}, "sites": [["Pt", "2a", 0.25, 0.25, 0.0116], ["Ag", "2b", 0.25, 0.75, 0.4854]], "relaxed_in": "r²SCAN", "before_relaxation": {"source": "a calculated one from the Alexandria database", "space_group": "Pmmn", "origin_choice": 2, "cell": {"a": 2.83, "b": 4.764, "c": 4.934}, "sites": [["Pt", "2a", 0.25, 0.25, 0.0358], ["Ag", "2b", 0.25, 0.75, 0.4557]]}}, "notes_on_the_results": {"notes": ["DFT reaches this structure both by itself and after a learned potential has taken the relaxation's first steps. No distortion of lower symmetry was looked for, except any that an order of spins or orbitals brings, so the crystal may be unstable against one.", "The crystal lies 37 meV per atom above another structure of this formula, one from the Materials Project in space group R-3m. That structure has a formation energy of −0.082 eV per atom and 16.0 Å³ per atom, and is listed with 2 atoms in its primitive cell. On its own mesh of k-points, that structure's gap is zero in r²SCAN.", "No lower state came from starting with parallel spins. The first, coarse run had moments, which died in the relaxation."]}, "run_times": {"relaxation_and_ground_state": ["The learned potential PET-MAD, first guess at the structure, which DFT may not use (4 atoms): 11 s on 4 vCPUs (AMD EPYC).", "Our DFT code, r²SCAN single point, 5 runs (4 atoms): from 9 s (504 k-points, light settings) to 17 s (504 k-points, spin-polarised, light settings) on 4 vCPUs (Intel Xeon), summing to 63 s.", "Our DFT code, r²SCAN relaxation, 3 runs (4 atoms): from 10 s (576 k-points, spin-polarised, 6 steps) to 23 s (3,200 k-points, 7 steps) on 16 vCPUs (Intel Xeon), summing to 43 s.", "Our DFT code, r²SCAN relaxation, 2 runs (4 atoms, 224 k-points, spin-polarised, 5 steps): 18 to 20 s each on 4 vCPUs (Intel Xeon).", "Our DFT code, r²SCAN single point with band energies (4 atoms, 648 k-points, bands at 525 k-points): 27 s on 4 vCPUs (Intel Xeon).", "Our DFT code, r²SCAN single point with density of states (4 atoms, 2,400 k-points): 37 s on 4 vCPUs (Intel Xeon).", "Our DFT code, r²SCAN+SOC single point with density of states (4 atoms, 2,400 k-points): 42 s on 16 vCPUs (Intel Xeon).", "Together these used 34 vCPU-minutes."]}}